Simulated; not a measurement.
{"formula": "CaMg8Ni4", "space_group": "I4/mmm", "property": "optical response and colour of a metal", "method": {"name": "r²SCAN", "program": "dft", "known_error": "In our tests on 21 metals, its reflectance near 633 nm missed the measured one by 4 percentage points in the median, but by 19 to 28 in copper, TiN and AuAl₂, and in an earlier test by 38 in VN."}, "notes": ["The spectrum is that of independent particles, without local fields or spin–orbit coupling. The free electrons' damping isn't calculated, but taken as 0.1 eV. The transitions between bands are smeared by 0.1 eV, and their lifetimes, which would smooth peaks and dips, are left out.", "A reflectance is a flat surface's at normal incidence, and the colour is that of its mirror reflection in daylight. They and ε are means over polarisations. The film is free-standing and has that mean ε, and the sunlight is AM1.5G. The sphere is far smaller than the wavelength, and a value for a range is a mean over photon energy. The dip is the lowest clear local minimum from 390 to 750 nm, and its place is only rough.", "The lowest plasmon is taken as the first energy at which ε₁ rises through zero with an ε₂ under 2, or under 5 if that zero is sharp. The strongest peak of energy loss can lie far higher. Over 8 eV ε₁ often grazes zero, so the plasmon can be many eV wide, and another zero could have counted. Its energy hasn't been tested against measurement."], "values": {"unscreened_plasma_energy_of_free_electrons_eV": 4.59, "least_unscreened_plasma_energy_over_polarisations_eV": 3.74, "polarisation_of_plasmon_and_onset": "across c", "lowest_plasmon_eV": 11.91, "interband_onset_eV": null, "reflectance_percent": {"450 nm": 70, "550 nm": 59, "633 nm": 56, "650 nm": 57}, "permittivity_at_633_nm": {"ε1": -3.3, "ε2": 17}, "dip_in_reflectance": {"wavelength_nm": 610, "reflectance_percent": 54}, "interband_ε2": {"0.5 eV": 92, "0.75 eV": 41, "1 eV": 25, "1.25 eV": 19, "1.5 eV": 18, "2 eV": 17, "3 eV": 8.4, "5 eV": 3.5}, "plasmonic_quality_−ε1/ε2_at_633_nm": 0.2, "colour_CIELAB": {"L*": 81, "a*": -1, "b*": -9, "C*": 9}, "sunlight_absorbed_by_an_opaque_piece_percent": 32, "daylight_through_a_10_nm_film_percent": 21, "width_of_hyperbolic_range_eV": 0.0, "absorption_of_a_small_sphere_in_water_um2_per_um3": {"400 to 700 nm": 15, "700 to 1350 nm": 5.2}, "mean_interband_ε2_from_800_to_2500_nm": 33}, "structure": {"cell": {"a": 9.221, "c": 5.389}, "sites": [["Ca", "2a", 0, 0, 0], ["Mg", "8i", 0.3347, 0, 0], ["Mg", "8j", 0.2766, 0.5, 0], ["Ni", "8f", 0.25, 0.25, 0.25]], "relaxed_in": "r²SCAN", "starting_structure": "a calculated one from the Alexandria database"}, "ground_state": {"method": "r²SCAN", "program": "dft", "energy_above_hull_meV_per_atom": 57, "magnetic_order": "none"}, "notes_on_the_results": {"notes": ["The free electrons' plasma energy is 4.59 eV (5.0 across c and 3.7 along c). The plasmon is given for light polarised across c, where the crystal conducts best. With the transitions between bands, the lowest plasmon lies at 11.91 eV, where that polarisation's ε₁ rises through zero and ε₂, with the free electrons' part, is 0.57.", "Up to 8 eV, the mean ε₂ of the transitions between bands has a local peak of 22 at 2.3 eV. For light polarised across c, the ε₂ of the transitions between bands is already over 1 at 0.3 eV, the lowest energy that is looked at, so no onset is given. A clear window, in which it stays under 1 just above the plasmon, is looked for only where the plasmon lies under 5 eV.", "At 633 nm, depending on the polarisation, it reflects 54% across c and 58% along c, a contrast of 4 points.", "Between 0.5 and 5 eV, a small sphere of it in water absorbs with its most prominent peak at 1.96 eV, where its cross-section for each volume is 14 μm² per μm³ and ε is −4.2 + 13i for the polarisation that absorbs most. By 5 eV that cross-section has risen further, to 150. The sphere's plasmon needs ε₁ near −3.5 and a small ε₂.", "From 1.17 eV to 1.53 eV, ε₁ is negative for one polarisation and positive for another. But to count as hyperbolic it has to be larger in size than ε₂ in both, and no such range is 0.05 eV wide. Within that stretch it comes nearest at 1.32 eV, where ε is −22 + 16i across c and 2.6 + 26i along c."]}, "run_times": {"this_property": ["r²SCAN single point with independent-particle optics (13 atoms, 256 k-points, 128-point k-mesh for the optics, 177 bands, k·p interpolation between the k-points): 72 s on 4 vCPUs (AMD EPYC)."]}}